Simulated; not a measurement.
{"material": "amorphous Ag₂₅Te₆₆Se₉", "nominal_atomic_percent": {"Ag": 25.0, "Se": 9.0, "Te": 66.0}, "how_its_cells_were_made": "The learned potential PET-MAD-S 1.6 cooled 6 melts of about 100 atoms (starting temperature 900 to 1000 K) at 7.2 to 7.9 K/ps, under 1 GPa and with its pressure corrected to DFT's, to 45% of their starting temperature, and then to 300 K in a few ps. VASP, in r²SCAN+rVV10 without spin, then relaxed each glass's atoms and volume at 0 K. The melts were cooled under a load, which was chosen to bring six trial glasses near their measured densities. So fast a quench leaves more disorder than a real glass has, and the composition may really crystallise or unmix.", "cells": 6, "density": {"method": "The volume that VASP's r²SCAN+rVV10 gave after the learned potential's quench.", "known_error": "It was about 4% under the measured density in 32 chalcogenide glasses and films.", "g_per_cm3": 6.64}, "thermal_conductivity": {"method": "Calculated by the harmonic theory of Allen and Feldman, in r²SCAN+rVV10 without spin, by our plane-wave PAW DFT code. That relaxed each cell's atoms again at its volume, to 0.003 eV/Å, and found its force constants by perturbation theory, at 420 eV and Γ. They were interpolated to 4×4×4 wavevectors. The long-ranged forces of the Born charges are left out in every cell, where the filled and empty levels at that k-point, which may be a defect's, lie within 0.5 eV, and the levels there are smeared by 0.05 eV. A mode's diffusivity sums its couplings to the others by the heat flux, and we gave that sum's delta function a Gaussian's standard deviation of 0.26 to 0.29 meV, which is four spacings of the lower half of the modes. The modes have Bose–Einstein statistics, and the structure is frozen at every temperature. Anharmonicity, the long free paths of sound waves, any electrons' heat and a film's interfaces are left out.", "known_error": "It usually reads low, and it failed its check on changes. For about 35 chalcogenide glasses and films at room temperature, it gave a median of about 0.75 of the measured value, and 0.6 to 1.15 for eight in ten. Most bulk selenides read about 0.7, as did Ge₂Sb₂Te₅, the best-measured film, while one laboratory's films and two Te-rich glasses mostly read high. It followed the changes among bulk Ge–Ga–Se glasses, but among like tellurides it did worse than assuming none. Other temperatures are unchecked, and many such glasses soften or crystallise below 600 K.", "numerical_tests": "In tests on about ten chalcogenide cells, another k-point moved the value at 300 K by up to 4%, and the recommended 500 eV by about 1% at most. Leaving out the Born charges' forces lowered it by 2 to 6%. VASP's force constants, with our own sum, gave 7% more in one cell. Twice the atoms moved GeSe₂'s by −1 ± 3%.", "at_300_k_w_per_m_k": 0.186, "its_standard_error_over_the_cells": 0.004, "by_cell_at_300_k_w_per_m_k": {"1": 0.186, "2": 0.176, "3": 0.186, "4": 0.181, "5": 0.205, "6": 0.181}, "thermal_diffusivity_at_300_k_mm2_per_s": 0.135, "by_temperature_w_per_m_k": {"100 K": 0.174, "150 K": 0.181, "200 K": 0.184, "250 K": 0.185, "300 K": 0.186, "400 K": 0.187, "500 K": 0.187, "600 K": 0.187}}, "minimum_thermal_conductivity": {"method": "Cahill and Pohl's formula, for comparison, with the speeds of sound from Voigt's averages of VASP's r²SCAN+rVV10 elastic constants. For those a learned potential proposed how the ions follow a strain.", "known_error": "It reads high. For about 35 chalcogenides, the value at 300 K was a median 1.3 times the measured one, and 1.1 to 2.1 for eight in ten. Such cells' Young's moduli average about 14% under the measured ones, so the speeds are probably a little low.", "longitudinal_and_transverse_speeds_km_per_s": [2.6, 1.3], "at_300_k_w_per_m_k": 0.3, "at_high_temperature_w_per_m_k": 0.3}, "thermodynamics": {"method": "Our harmonic sums over the same r²SCAN+rVV10 modes of our DFT code, at constant volume.", "known_error": "They weren't checked against measurements. They leave out anharmonicity, expansion, the glass transition and the configurational entropy.", "heat_capacity_j_per_g_k": {"100 K": 0.18, "150 K": 0.196, "200 K": 0.202, "250 K": 0.205, "300 K": 0.207, "400 K": 0.209, "500 K": 0.209, "600 K": 0.21}, "vibrational_entropy_at_300_k_j_per_k_and_mole_of_atoms": 50.6, "zero_point_energy_mev_per_atom": 16.5}, "vibrations": {"method": "Our sums over the same harmonic r²SCAN+rVV10 modes and Allen–Feldman diffusivities of our DFT code, with the cells pooled. A participation ratio is 1 where all atoms share a mode's energy equally.", "known_error": "They weren't checked against measurements. In four cells of various glasses, VASP's wavenumbers agreed within about 5 cm⁻¹ (root mean square). So small a cell describes the lowest band poorly, and overstates a localised mode's participation ratio.", "columns": ["per cent of the modes", "their mean diffusivity in mm²/s", "per cent of the conductivity at 300 K", "their mean participation ratio at Γ"], "by_wavenumber_per_cm": {"0 to 20": [2.9, 0.442, 9.7, 0.36], "20 to 40": [13.5, 0.253, 25.7, 0.48], "40 to 60": [16.9, 0.195, 24.7, 0.51], "60 to 80": [14.2, 0.148, 15.7, 0.46], "80 to 100": [12.6, 0.104, 9.7, 0.38], "100 to 120": [12.7, 0.079, 7.4, 0.34], "120 to 140": [11.3, 0.057, 4.6, 0.28], "140 to 160": [9.1, 0.031, 2.0, 0.18], "160 to 180": [4.6, 0.011, 0.3, 0.07], "180 to 200": [1.1, 0.001, 0.0, 0.03], "200 to 220": [0.9, 0.001, 0.0, 0.03], "220 to 240": [0.1, 0.0, 0.0, 0.02], "240 to 260": [0.1, 0.0, 0.0, 0.02], "260 to 280": [0.1, 0.0, 0.0, 0.02]}}, "run_times": ["r²SCAN+rVV10 relaxation, perturbation theory and Allen–Feldman sums in our DFT code, 6 runs (97 to 103 atoms): 4,094 to 4,677 s each on 16 vCPUs (AMD EPYC)."]}